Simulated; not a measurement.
{"fragment": "CHCHCCHCHCHCO", "formula": "C7H5O", "face": "Rh(100)", "about": "Part of a network of reactions for the thermal atomic layer deposition of Rh on itself. The slab was cut from the crystal at rev-vdW-DF2's lattice (a = 3.811 Å), and is 7.6 Å thick, with its lowest 60% of atoms held. In rev-vdW-DF2 its surface energy is 14% above that of the lowest face that was tried, (111). In rev-vdW-DF2's tests of this slab with Cl, CO and an adatom, a finer k-mesh than the energies' moved an energy of adsorption by up to 0.01 eV (0.6%), a wider cell (where the site was the same) by 0.007 eV (0.4%), and more held layers by 0.02 eV (1.1%), where the percentages are of those energies' mean size.", "method": "Plane-wave PAW DFT. rev-vdW-DF2 made the structures and vibrations, from starts that learned potentials proposed, and r²SCAN+rVV10, optB88-vdW and RPBE are single points on those structures. optB88-vdW is close kin to rev-vdW-DF2, so their agreement shows little, and RPBE has no dispersion, so it binds large fragments too weakly. A star marks what is adsorbed. Each fragment is alone in its cell on a clean face, where a film that grows is crowded and rough. Energies are electronic, with no zero-point energy unless they say so. The slab is Rh80, with its lowest 48 atoms held, in a cell of 1.16 nm² by 22.5 Å, with a dipole correction. Its k-mesh is 2×2 shifted for structures and 3×3 for energies, which are extrapolated from a Gaussian smearing of 0.2 eV. Each energy had a search for lower electronic states. rev-vdW-DF2's also tested for a magnet, and the other methods have spin only where it found one. Free molecules and solids were relaxed in rev-vdW-DF2 too, in cells and meshes of their own, and each method has one cutoff for them and the slab. Atoms count as bonded within 1.22 times the sum of their covalent radii plus 0.1 Å, and hollows of different stacking aren't told apart. Wavenumbers are with the slab held still, so by the reduced mass the stretch of a bond to one of its atoms is too low, by up to about half where that atom is much the lighter.", "search": "The learned potential PET-MAD relaxed 112 starts, which were made by docking it at random sites. It then tried 96 changes to the lowest. Another learned potential relaxed 144 more starts. DFT relaxed 2 of the proposed structures.", "known_errors": ["Against 9 binding energies of H, O and small molecules on Ru, Rh and Ir, derived from measurements, the mean absolute error was 0.33 eV (29% of the mean size) in rev-vdW-DF2, 0.49 (43%) in r²SCAN+rVV10, 0.33 (29%) in optB88-vdW and 0.29 (25%) in RPBE. In rev-vdW-DF2, all of them were too strong. RPBE's error is mostly that of NH₃ and two alkanes, which it binds too weakly or not at all. In rev-vdW-DF2, 7 differences between them of over 0.2 eV (0.61 on average) were 25% off, and 100% had the right sign. So rev-vdW-DF2 missed our pass mark (0.2 eV and 25%, with differences under 50% off and 85% right in sign). Trends between faces are barely tested. No measured case had a halogen, a precursor or a large ligand, or was on Mo or a compound.", "A random 75 early fragments were searched again, about three times as hard and from another seed. In rev-vdW-DF2 that found a state over 0.1 eV lower (3% of a mean formation energy) in 6 of them, by at most 0.8 eV. The larger ones among them had had about 50 to 65 starts on PET-MAD, where later ones have 112."], "first_starts_that_became_something_else_on_PET-MAD": {"CCHCCHCHCHCO* + H*": 6, "cyclo[C(CHCH)C(O)CHCHCH]*": 3, "cyclo[CCHCHCH(CO)CHCH]*": 3, "CHCCCHCHCHCO* + H*": 3, "others": 11}, "formation_energy_eV": {"reaction": "7 CH4(g) + H2O(g) → CHCHCCHCHCHCO* + 12.5 H2(g)", "rev-vdW-DF2": 5.63, "r²SCAN+rVV10": 6.17, "optB88-vdW": 5.74, "RPBE": 8.71, "range": "3.08 eV, 47% of their mean size (0.54 eV without RPBE)", "signs": "agree"}, "in_rev-vdW-DF2": {"bonded": "C to 2 Rh (×3); C to 1 Rh (×4); O to 2 Rh", "bonds_to_the_slab_Å": {"C1–Rh(s)": [2.0, 2.11], "C3–Rh(s)": [2.35], "C5–Rh(s)": [2.05, 2.05], "C6–Rh(s)": [2.29], "C8–Rh(s)": [2.3], "C10–Rh(s)": [2.12], "C12–Rh(s)": [2.0, 2.13], "O13–Rh(s)": [2.18, 2.2]}, "own_bonds_Å": {"C1–C3": 1.42, "C3–C5": 1.45, "C5–C6": 1.44, "C6–C8": 1.45, "C8–C10": 1.46, "C10–C12": 1.44, "C12–O13": 1.34}, "bader_charge_e": -0.96, "bader_charges_e": {"C1": -0.22, "C3": -0.06, "C5": -0.18, "C6": -0.07, "C8": -0.07, "C10": -0.07, "C12": 0.45, "O13": -0.99}, "work_function_eV": {"clean": 5.37, "with_it": 4.67}, "d_band_centre_of_the_bonded_atoms_when_clean_eV": -1.69, "largest_move_of_a_slab_atom_Å": 0.24, "wavenumbers_cm-1": "114 187 249 250 286 321 343 357 388 427 470 479 504 552 566 579 702 731 787 808 853 878 930 975 1038 1104 1147 1169 1178 1194 1317 1348 1367 1392 2969 3000 3015 3031 3045", "poses_and_their_eV_above_it_on_the_structures_mesh": [["C to 2 Rh (×3); C to 1 Rh (×4); O to 2 Rh", 0.0], ["C to 2 Rh (×3); C to 1 Rh (×4); O to 2 Rh", 0.65]], "structure_Å": "C1 0.00 0.00 1.61; H2 -0.01 0.88 2.27; C3 -0.67 -1.18 2.04; H4 -1.38 -1.12 2.88; C5 -0.27 -2.50 1.60; C6 -0.97 -3.67 2.07; H7 -1.87 -3.53 2.67; C8 -0.38 -4.98 2.10; H9 -0.91 -5.73 2.71; C10 1.08 -5.14 2.08; H11 1.52 -5.93 2.70; C12 1.94 -4.17 1.45; O13 3.27 -4.18 1.61; Rh(s) 1.26 -0.09 0.06; Rh(s) -1.49 -0.08 0.13; Rh(s) 1.24 -2.75 0.23; Rh(s) -1.54 -2.80 0.03; Rh(s) -1.40 -5.50 0.11; Rh(s) 1.25 -5.58 0.01; Rh(s) 3.92 -2.78 0.08; Rh(s) 3.96 -5.55 0.04"}, "run_times": ["a search for a fragment's poses with the learned potential PET-MAD (93 atoms): 998 s on 16 vCPUs (AMD EPYC).", "relaxations with a learned potential, and not DFT (93 atoms): 28 s on one shared H100.", "rev-vdW-DF2 relaxation of a slab, 3 runs (80 to 93 atoms): 67 to 161 s each on 16 vCPUs (AMD EPYC, Intel Xeon).", "rev-vdW-DF2 single point on a slab, with a search for lower electronic states, 3 runs (80 to 93 atoms): 26 to 531 s each on 16 vCPUs (AMD EPYC).", "r²SCAN+rVV10 single point on a slab, with a search for lower electronic states, 2 runs (80 to 93 atoms): 309 to 370 s each on 16 vCPUs (Intel Xeon).", "optB88-vdW single point on a slab, with a search for lower electronic states, 2 runs (80 to 93 atoms): 76 to 98 s each on 16 vCPUs (AMD EPYC, Intel Xeon).", "RPBE single point on a slab, with a search for lower electronic states, 2 runs (80 to 93 atoms): 41 to 138 s each on 16 vCPUs (Intel Xeon).", "rev-vdW-DF2 force constants of an adsorbate by finite differences in the DFT code, 3 runs (93 atoms): 621 to 986 s each on 16 vCPUs (AMD EPYC, Intel Xeon)."]}